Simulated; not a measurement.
{"title": "CF₂ inserting into the Ge–Ge back bond of (*Ge)₃GeH, on Ge(111), with one H on each top Ge atom", "sort": "insertion into a back bond", "process": "chemical etching, by neutral molecules or atoms in a vacuum, with no ions, light or solvent", "equation": "(*Ge)₃GeH + CF₂(g) → (*Ge)₂GeH–CF₂–*Ge", "notation": "A star marks an atom that is bound to the rest of the solid, a dot a dangling bond, and (g) one molecule or atom in the gas.", "surface": "Ge(111), with one H on each top Ge atom.", "molecules": ["CF₂, difluorocarbene"], "series": [{"series": "An insertion into one of a surface atom's bonds (the surface: Ge(111), with one H on each top Ge atom; the site: 1; the bond: to *Ge (a back bond); the atom's end groups: H; the atom's bonds to the solid: 3)", "what_changes": "the etchant", "here": "CF₂"}, {"series": "An insertion into one of a surface atom's bonds (the etchant: CF₂; the atom's end groups: H; the atom's bonds to the solid: 3; the kind of bond: one to the solid)", "what_changes": "the surface and its site, and where an atom has unlike bonds the one that breaks", "here": "Ge(111), with one H on each top Ge atom; site 1; (*Ge)₃GeH; bond to *Ge (a back bond)"}], "method": {"slab": "The slab was cut from the bulk crystal, with 3 bilayers and an H-capped back. The lowest bilayer and its H are held. For this record DFT relaxed all but the 27 held atoms of the slab's 72 (Ge₅₄H₁₈), in a periodic cell of 12.00 by 12.00 Å at 120° (1.25 nm²) that is 25 Å high. The cell's sides and the held atoms' places were set beforehand, with our DFT code, another plane-wave PAW code.", "dft": "Plane-wave PAW DFT in VASP 6.6.1, with a cutoff of 500 eV, a 2×2 mesh of k-points shifted from Γ by 0.5 and 0.5 of a step, Gaussian smearing of 0.01 eV and a dipole correction. Each gas is one molecule in a box, at the same cutoff. The PAW datasets are VASP's C_GW_new, F_GW_new, Ge_GW, Ge_d and H_GW, whose projectors are applied in real space on slabs. Of an element's two, the one with the d shell as valence is for its atoms in the bonds that the search named, those that leave, those bound to N, O or F before the step, and a gas's. Structures were converged on r²SCAN+rVV10's own forces, to 0.03 eV/Å unless a doubt says otherwise, by our optimiser, in which a learned potential only chooses the next point. Each energy is then a single point from a fresh start, with its total moment held at a whole number. Where a closed shell on a slab had orbitals that polarise easily, or a narrow gap, a start with opposed moments was tried too, and a triplet if that won, if the gap was narrow or, in r²SCAN+rVV10, if one atom had filled and empty levels close together. A molecule with a small gap was tried at other total moments. Other methods began from r²SCAN+rVV10's moments, and on a slab kept an open shell's total. The lowest state is given, and that search can miss a lower one. The values in HSE06-D3(BJ), rev-vdW-DF2 and RPBE are such single points on r²SCAN+rVV10's structures, and not those methods' own minima or saddles. RPBE has no dispersion term, so can put a state that dispersion binds, as it does a large adsorbed molecule, far too high. Short launches in RPBE start each run, seed its spins, and print the charges of r²SCAN+rVV10's orbitals, which they then hold still. Their energies and forces, of which VASP can warn, aren't used. HSE06's exact exchange is on VASP's coarser grid (PRECFOCK = Fast), which by an estimate puts about 1% of such cases off by 0.02 to 0.05 eV, or over 10% of a small value.", "search": "Paths were searched with the potential PET-MAD (PET-MAD-S 1.6, learned from r²SCAN without spin), with D3(BJ) added. From 3 choices of reacting atoms it relaxed 98 poses with the bonds half made, tried to climb from 4 of them to saddles, and drove the bonds from 10 other starts, and found 10 paths, repeats included. 5 of the lowest paths were then tried in DFT. The record gives one that runs downhill from the gas if there is one, and otherwise the lowest, preferring those without side reactions. Each saddle has a negative curvature in DFT, and was followed down on both sides. A lower path, or another reaction altogether, may exist. Any barrier between the gas and the path's start wasn't searched for in DFT. Beside those counts, a second search from 24 new starts, with another learned potential, offered DFT two further paths. The path that is given came from it. The lowest product was also sought by a second search, from new starts.", "clusters": "A value “on a cluster” is the slab's in HSE06-D3(BJ), plus the named method's less HSE06-D3(BJ)'s on CH16F2Ge7, which is cut from each structure around the reacting atoms, with H on its 13 cut bonds. A gas is its own cluster. Those runs are PySCF's, all-electron and scalar-relativistic (X2C), with density fitting and no counterpoise correction. The functionals are in x2c-TZVPPall with added diffuse functions, and the VV10 and rVV10 terms are evaluated on densities that were converged without them. Whatever the cluster leaves out, such as most of a molecule's binding by dispersion, stays the hybrid's. As a test of the cut, the change from r²SCAN+rVV10 to HSE06-D3(BJ) in the barrier differs by 0.06 eV between cluster and slab, or 9% of that value. In six steps of deposition, ωB97M-V's values on a cluster lay a mean 0.07 eV (6%) from its values on the whole slab in our DFT code, mostly binding more, and 0.19 eV (25%) for one adsorption.", "zero_point_terms": "They are harmonic, from the vibrations of 13 atoms at and around the reacting bonds, with all the others held. DFT's are from central differences of 0.03 Å, which soften the turning of an X–H, so that a free H₂'s or HF's reads up to about 200i cm⁻¹. "}, "known_errors": ["Where 17 saddles from the same search were set against experiments, mostly for small molecules on silicon and metals, r²SCAN+rVV10's energy from the gas was off by 0.38 eV on average (70% of their mean size), and too low in 16. Against seven measured activation energies of eliminations from silanes, halodisilanes and germanes in the gas, r²SCAN+rVV10 with zero-point terms was off by 0.18 eV on average (8%), and missed our mark on the changes between like reactions (0.28 eV off, or about 100% of their mean size). On those molecules ωB97M-V (7%) and CCSD(T) (5%) met our marks. These checks, and any counts of repeated searches, are from calculations in our DFT code, another code. The quickest 26 of 28 steps that were searched afresh in both codes had the same sort of outcome, though in one a search found only a part of the path. Their r²SCAN+rVV10 barriers and other energies differed by a mean 0.018 eV (under 2%), and by at most 0.05 eV but for two reaction energies (0.13 and 0.28 eV), whose searches probably found different products. The other 2 weren't compared.", "In a random 44 steps with a whole barrier, a harder search from another seed moved that by a mean 0.04 eV (3%), and lowered no highest saddle by over 0.05 eV, but in two it found only a barrier 0.3 or 0.5 eV (5 or 48%) higher. Of eight with a partial or stray path, it lowered one by 1.05 eV (75% of those barriers' mean). Of 11 with no barrier, it gave a saddle in one. ", "Energies are electronic ones, extrapolated to no smearing, with no zero-point, thermal or entropy terms and no spin–orbit coupling. They hold for this slab and coverage, and the slab's size wasn't varied for this case."], "reacting_bonds": {"mechanism_searched": "The bond parts, and CF₂ bridges its two atoms.", "site_and_mechanism": "directly", "bonds_to_form": ["Ge46–C73", "Ge39–C73"], "bonds_to_break": ["Ge46–Ge39"]}, "outcome": "One saddle was found on the path.", "values": [{"quantity": "barrier", "definition": "The energy of the saddle less that of the path's start.", "eV": {"r²SCAN+rVV10": 0.66, "HSE06-D3(BJ)": 0.9, "rev-vdW-DF2": 0.53, "RPBE": 0.84, "ωB97M-V on a cluster": 1.25}, "agreement": "The slab's 3 methods with dispersion span 0.37 eV, or 56% of r²SCAN+rVV10's value.", "zero_point_term_to_add_eV": {"r²SCAN+rVV10": 0.04}}, {"quantity": "saddle's energy from the gas", "definition": "The energy of the saddle less that of the reactants apart. It's negative where the saddle lies below the gas's level.", "eV": {"r²SCAN+rVV10": 0.51, "HSE06-D3(BJ)": 0.77, "rev-vdW-DF2": 0.39, "RPBE": 0.95, "ωB97M-V on a cluster": 1.14}, "agreement": "The slab's 3 methods with dispersion agree on the sign, and span 0.38 eV, or 75% of r²SCAN+rVV10's value. RPBE, without dispersion, has the same sign as r²SCAN+rVV10.", "zero_point_term_to_add_eV": {"r²SCAN+rVV10": 0.05}}, {"quantity": "reverse barrier", "definition": "The energy of the saddle less that of the path's end.", "eV": {"r²SCAN+rVV10": 1.5, "HSE06-D3(BJ)": 1.63, "rev-vdW-DF2": 1.22, "RPBE": 1.02, "ωB97M-V on a cluster": 1.91}, "agreement": "The slab's 3 methods with dispersion span 0.41 eV, or 27% of r²SCAN+rVV10's value.", "zero_point_term_to_add_eV": {"r²SCAN+rVV10": -0.05}}, {"quantity": "largest rise", "definition": "Each method's own largest rise from one state to a later one, between the reactants and the products, among the states that it calculated. In r²SCAN+rVV10 it's from the path's start to the saddle.", "eV": {"r²SCAN+rVV10": 0.66, "HSE06-D3(BJ)": 0.9, "rev-vdW-DF2": 0.53, "RPBE": 0.95, "ωB97M-V on a cluster": 1.25}, "agreement": "The slab's 3 methods with dispersion span 0.37 eV, or 56% of r²SCAN+rVV10's value.", "zero_point_term_to_add_eV": {"r²SCAN+rVV10": 0.04}}, {"quantity": "adsorption energy", "definition": "The energy of the path's start less that of the reactants apart. It's negative where the gas binds, before it reacts. Only places near the reacting sites were searched.", "eV": {"r²SCAN+rVV10": -0.14, "HSE06-D3(BJ)": -0.13, "rev-vdW-DF2": -0.14, "RPBE": 0.11, "ωB97M-V on a cluster": -0.12}, "agreement": "The slab's 3 methods with dispersion agree on the sign, and span 0.01 eV, or 7% of r²SCAN+rVV10's value. RPBE, without dispersion, has the opposite sign to r²SCAN+rVV10.", "zero_point_term_to_add_eV": {"r²SCAN+rVV10": 0.02}}, {"quantity": "reaction energy", "definition": "The energy of the path's end less that of the reactants apart. It's negative where the step releases energy. The product is the minimum in which this path ends, and may not be the lowest.", "eV": {"r²SCAN+rVV10": -0.99, "HSE06-D3(BJ)": -0.85, "rev-vdW-DF2": -0.83, "RPBE": -0.07, "ωB97M-V on a cluster": -0.77}, "agreement": "The slab's 3 methods with dispersion agree on the sign, and span 0.16 eV, or 16% of r²SCAN+rVV10's value. RPBE, without dispersion, has the same sign as r²SCAN+rVV10.", "zero_point_term_to_add_eV": {"r²SCAN+rVV10": 0.1}}], "rate_constants": {"about": "log₁₀ of rates in s⁻¹ over one saddle at one site, by harmonic transition-state theory. Each takes its method's energies, and r²SCAN+rVV10's quantum vibrations of the atoms that the zero-point terms cover, with those under 50 cm⁻¹ raised to that. The spread is that of the methods with dispersion. It isn't the whole error, since tunnelling, other paths, anharmonic motion and the other atoms' entropy are left out. None is given where a barrier is too low for the theory, or from a molecule that the method binds by under 3kT. They haven't been checked against measurements, and aren't rates of growth or etching.", "tables": [{"of": "From the gas over the saddle. It's for a free site and an ideal gas at 1 Torr, and holds while adsorbed molecules mostly desorb again. None is given where they would mostly fill the site.", "rates": [{"celsius": 25, "log10_per_second": {"r²SCAN+rVV10": -8.7, "HSE06-D3(BJ)": -13.1, "rev-vdW-DF2": -6.7, "RPBE": -16.1, "ωB97M-V on a cluster": -19.2}, "spread_in_decades": 12.5}, {"celsius": 250, "log10_per_second": {"r²SCAN+rVV10": -4.4, "HSE06-D3(BJ)": -6.9, "rev-vdW-DF2": -3.3, "RPBE": -8.7, "ωB97M-V on a cluster": -10.4}, "spread_in_decades": 7.1}, {"celsius": 600, "log10_per_second": {"r²SCAN+rVV10": -2.0, "HSE06-D3(BJ)": -3.5, "rev-vdW-DF2": -1.3, "RPBE": -4.5, "ωB97M-V on a cluster": -5.6}, "spread_in_decades": 4.3}]}, {"of": "From the path's start over the saddle. The molecule can desorb instead, so this doesn't rank gases by how readily they react.", "rates": [{"celsius": 25, "log10_per_second": {"r²SCAN+rVV10": -0.6, "HSE06-D3(BJ)": -4.7, "rev-vdW-DF2": 1.6, "RPBE": null, "ωB97M-V on a cluster": -10.7}, "spread_in_decades": 12.3}]}, {"of": "Backwards from the path's end over the saddle.", "rates": [{"celsius": 25, "log10_per_second": {"r²SCAN+rVV10": -11.5, "HSE06-D3(BJ)": -13.7, "rev-vdW-DF2": -6.8, "RPBE": -3.4, "ωB97M-V on a cluster": -18.4}, "spread_in_decades": 11.6}, {"celsius": 250, "log10_per_second": {"r²SCAN+rVV10": -0.7, "HSE06-D3(BJ)": -1.9, "rev-vdW-DF2": 2.0, "RPBE": 3.9, "ωB97M-V on a cluster": -4.7}, "spread_in_decades": 6.7}, {"celsius": 600, "log10_per_second": {"r²SCAN+rVV10": 5.0, "HSE06-D3(BJ)": 4.3, "rev-vdW-DF2": 6.7, "RPBE": 7.8, "ωB97M-V on a cluster": 2.7}, "spread_in_decades": 4.0}]}]}, "notes": ["A separate search over sites and conformers found no product of this equation alone that lies more than 0.05 eV below this path's."], "states": {"about": "All of these are r²SCAN+rVV10's, unless a key names another method. An atom's number is its place in the cell, and a bonded neighbour is any atom within about 1.3 times the sum of the covalent radii, which at a saddle can be a mere contact. Energies count from the surface before the step, with any arriving gas far away. An imaginary wavenumber is from DFT's curvature along a direction that the optimiser's model gave, so its size is roughly a lower limit. Stiff vibrations are the harmonic ones above 1300 cm⁻¹, of the atoms around the reacting bonds alone. A slab's gap and edges are those of the whole thin slab at its k-points, surface states and underside included, so they aren't the material's own. Those points omit Γ, so they can overstate even the slab's gap, and serve only to compare states. Where a molecule has no bound empty level, its LUMO is a state of its box. The dipole is the whole cell's, and is positive where its positive end is on top. Bader's charges are left out where their basins were doubtful, and on a slab with covalent bonds between like atoms, where their signs can mislead. Hirshfeld's are on another scale, and are usually several times smaller. ", "in_order": [{"state": "the surface before the step", "is": "a minimum", "lengths_Å": {"Ge46–Ge39": 2.44}, "stiff_vibrations_per_cm": [2039, 2061, 2065], "bonded_neighbours_Å": {"Ge39": "Ge46 2.44, Ge54 2.44, Ge48 2.44, Ge30 2.44", "Ge46": "H64 1.54, Ge40 2.44, Ge39 2.44, Ge37 2.44"}, "hirshfeld_charges_e": {"Ge39": 0.0, "Ge46": 0.06}, "gap_eV": {"r²SCAN+rVV10": 1.49, "HSE06-D3(BJ)": 1.82}, "band_edges_from_the_vacuum_eV": {"r²SCAN+rVV10": {"highest_filled": -4.69, "lowest_empty": -3.21}, "HSE06-D3(BJ)": {"highest_filled": -4.86, "lowest_empty": -3.04}}, "dipole_e_Å": 0.0}, {"state": "the arriving gas", "is": "a molecule of CF₂", "bonded_neighbours_Å": {"C73": "F75 1.31, F74 1.31"}, "hirshfeld_charges_e": {"C73": 0.11}, "homo_lumo_gap_eV": {"r²SCAN+rVV10": 4.25, "HSE06-D3(BJ)": 5.7}}, {"state": "the path's start", "is": "a minimum", "energy_eV": -0.14, "lengths_Å": {"Ge46–C73": 3.54, "Ge39–C73": 3.74, "Ge46–Ge39": 2.44}, "stiff_vibrations_per_cm": [2009, 2078, 2082], "bonded_neighbours_Å": {"Ge39": "Ge54 2.44, Ge46 2.44, Ge48 2.44, Ge30 2.46", "Ge46": "H64 1.55, Ge40 2.43, Ge37 2.44, Ge39 2.44", "C73": "F75 1.31, F74 1.31"}, "hirshfeld_charges_e": {"Ge39": 0.01, "Ge46": 0.05, "C73": 0.14}, "gap_eV": {"r²SCAN+rVV10": 1.27, "HSE06-D3(BJ)": 1.81}, "dipole_e_Å": 0.05}, {"state": "the saddle", "is": "a saddle", "energy_eV": 0.51, "lengths_Å": {"Ge46–C73": 2.42, "Ge39–C73": 1.99, "Ge46–Ge39": 2.78}, "angles_deg": {"Ge39–Ge46–C73": 44, "Ge46–Ge39–C73": 58}, "imaginary_wavenumber_per_cm": 231, "stiff_vibrations_per_cm": [1985, 2060, 2063], "bonded_neighbours_Å": {"Ge39": "C73 1.99, Ge48 2.44, Ge54 2.44, Ge46 2.78, Ge30 2.80", "Ge46": "H64 1.55, Ge37 2.42, Ge40 2.42, Ge39 2.78, C73 2.42", "C73": "F74 1.33, F75 1.33, Ge39 1.99, Ge46 2.42"}, "hirshfeld_charges_e": {"Ge39": 0.08, "Ge46": 0.05, "C73": 0.08}, "gap_eV": {"r²SCAN+rVV10": 1.17, "HSE06-D3(BJ)": 1.55}, "dipole_e_Å": -0.02}, {"state": "the path's end", "is": "a minimum", "energy_eV": -0.99, "lengths_Å": {"Ge46–C73": 1.94, "Ge39–C73": 2.05, "Ge46–Ge39": 3.37}, "stiff_vibrations_per_cm": [2042, 2093, 2096], "bonded_neighbours_Å": {"Ge39": "C73 2.05, Ge54 2.41, Ge48 2.41, Ge30 2.51", "Ge46": "H64 1.54, C73 1.94, Ge37 2.39, Ge40 2.40", "C73": "F75 1.38, F74 1.39, Ge46 1.94, Ge39 2.05"}, "hirshfeld_charges_e": {"Ge39": 0.06, "Ge46": 0.1, "C73": 0.03}, "gap_eV": {"r²SCAN+rVV10": 1.57, "HSE06-D3(BJ)": 1.9}, "dipole_e_Å": -0.19}]}, "structures": {"about": "Positions in Å of the reacting groups and the atoms that hold them, with the vacuum along +z. The minima and saddles are r²SCAN+rVV10's. The slab is periodic in its plane, so two bonded atoms may be printed a cell apart.", "the path's start": "Ge30 4.01 4.61 11.65; Ge37 2.00 8.08 14.04; Ge39 4.01 4.61 14.10; Ge40 6.02 8.08 14.04; Ge46 4.01 6.94 14.82; Ge48 6.02 3.44 14.85; Ge54 2.01 3.45 14.85; H64 4.01 7.02 16.37; C73 4.04 5.05 17.82; F74 5.10 5.45 18.48; F75 3.03 5.44 18.55", "the saddle": "Ge30 4.00 4.66 11.88; Ge37 1.96 8.06 14.00; Ge39 4.01 4.45 14.67; Ge40 6.05 8.06 13.99; Ge46 4.01 7.21 14.98; Ge48 6.16 3.34 14.96; Ge54 1.85 3.34 14.95; H64 4.01 7.90 16.37; C73 4.00 5.30 16.47; F74 5.07 5.62 17.20; F75 2.92 5.62 17.19", "the path's end": "Ge30 4.00 4.67 11.74; Ge37 1.94 8.13 14.01; Ge39 4.00 4.42 14.25; Ge40 6.06 8.13 14.01; Ge46 4.00 7.67 15.14; Ge48 6.05 3.31 14.87; Ge54 1.95 3.32 14.87; H64 4.00 8.54 16.42; C73 4.03 5.82 15.74; F74 5.15 5.60 16.52; F75 2.96 5.57 16.58"}, "run_times": ["search for the step's paths with the learned potential PET-MAD and D3(BJ) (75 atoms): 1,090 s on 16 vCPUs (AMD EPYC).", "starts for a second search with the learned potential PET-MAD and D3(BJ) (75 atoms): 126 s on 8 vCPUs (AMD EPYC).", "searches for saddles and their ends with a learned potential, and not DFT (75 atoms): 16 s on one shared H100.", "single points on a second search's paths with the learned potential PET-MAD and D3(BJ) (75 atoms): 34 s on 4 vCPUs (AMD EPYC).", "search for the lowest product with the learned potential PET-MAD and D3(BJ) (75 atoms): 180 s on 16 vCPUs (AMD EPYC).", "first guesses at the step's saddles with the learned potential PET-MAD and D3(BJ) (75 atoms): 143 s on 16 vCPUs (AMD EPYC).", "relaxations with a learned potential, and not DFT (75 atoms): 24 s on one shared H100.", "checks of the proposed structures with the learned potential PET-MAD and D3(BJ) (75 atoms): 18 s on 8 vCPUs (AMD EPYC).", "single points of a molecule or a capped cluster in HSE06-D3(BJ), ωB97M-V, r²SCAN+rVV10, in a triple-zeta basis, in PySCF, 4 runs (23 to 26 atoms): 222 to 313 s each on 16 vCPUs (AMD EPYC, Intel Xeon).", "single points of a molecule or a capped cluster in HSE06-D3(BJ), ωB97M-V, r²SCAN+rVV10, in a triple-zeta basis, in PySCF (3 atoms): 28 s on 8 vCPUs (AMD EPYC)."]}